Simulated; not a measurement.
{"material": "amorphous SiO₂/largely crystalline HfO₂ with an oxide layer of 75% Y and 25% Nb", "family": "dipole layers between amorphous silica and largely crystalline hafnia", "design": {"dopant": "Nb", "codopant": "Y", "share": 75}, "added_cations_1e14_per_cm2": {"Nb": 1.81, "Y": 5.44}, "method": "Learned potentials made this structure. NEP89 quenched the two films, and PET-MAD relaxed them, and then, with every mass set to 25 u, melted the middle of the stack at 5000 K, held it at 3200 K for 4.5 ps, cooled it to 1400 K in 9 ps and then to 100 K, and relaxed it. r²SCAN at 500 eV (PAW, Γ point, dipole correction) then relaxed it for up to 12 steps, towards 0.12 eV/Å. Atoms tagged 0 stayed where the potentials put them, and those tagged 2 moved as one body. The undoped stacks' and crystalline oxides' values were calculated beforehand in the DFT code, with the same PAW files. A threshold shift is the vacuum step of a blank, which is the same stack with a layer of HfO₂, less this stack's.", "check_against_measurements": "This method missed its check: for six elements, differences between mean shifts were 0.32 V off, where 0.25 was allowed and predicting no change gives 0.44. That supports a large change's direction, and not its size. The other quantities are unchecked. No measured shift was compared for Nb. Measured with Y alone, in other stacks: −0.14 V for 0.1 nm of its oxide, and −0.22 V for 0.7 nm (Zheng et al., IEEE Transactions on Electron Devices, 2022).", "limits": "There is no silicon channel, gate metal or fixed charge, and the layer was put at the interface by hand. The potentials have no explicit long-range electrostatics. PET-MAD's energies favour large dipoles more than r²SCAN's do, so it probably exaggerates differences between layers. The slab's free faces can set its gap. The melt's height is fixed by an assumed volume for each oxide, which the added thickness mostly repeats.", "note": "This is one small glass. Its step scatters from glass to glass by 0.6 to 1.2 V, depending on the layer, so only the mean of many is a prediction. A state's shares are as the DFT code divides it among the atoms, and another division would give other shares.", "zero_of_the_shifts": "The blank only adds HfO₂ to HfO₂, which should shift nothing, yet its vacuum step lies 0.26 ± 0.05 V from that of the stack with no layer, for an unknown cause. So the zero of these shifts is unsure by about that much, and those from the blank were mostly more negative than the measured ones.", "threshold_shift_of_all_cells_V": {"mean": -0.374, "standard_error": 0.071, "cells": 128, "mean_from_the_stack_with_no_layer": -0.109}, "r2SCAN": {"vacuum_step_hafnia_less_silica_eV": -1.553, "slab_gap_eV": 3.966, "highest_filled_state_shares": {"O": 0.95, "Si": 0.0, "Hf": 0.05, "Y": 0.0, "Nb": 0.0}, "lowest_empty_state_shares": {"O": 0.34, "Si": 0.0, "Hf": 0.04, "Y": 0.03, "Nb": 0.59}, "threshold_shift_V": 0.276, "largest_force_left_eV_per_angstrom": 0.098, "dopants": {"Nb": {"effective_coordination_number": 4.28, "oxygen_bond_angstrom": 1.891, "share_of_its_oxygens_on_Si": 0.0, "share_of_its_oxygens_on_Hf": 0.5}, "Y": {"effective_coordination_number": 5.37, "oxygen_bond_angstrom": 2.268, "share_of_its_oxygens_on_Si": 0.58, "share_of_its_oxygens_on_Hf": 0.31}}, "Si_O_Si_bridges": 42, "oxygens_on_one_Si": 12, "O_O_bonds": 0}, "structure_from_the_learned_potentials": {"cell_angstrom": [10.5, 10.5, 29.0], "elements": "O O O O O O Si O Si Si Si O O O O O Si Si Si O O O O O O Si Si Si O O O Si O O O O Si O O O O Si O O O O Si Si O O Si Si O O Si O O O O O Si Si Si Si O O O Si O O O Si O O Hf O O Hf Hf Hf O O O Hf O O O O Hf O O O Hf O O Hf O O O O Hf O Hf O O Hf O O O O O O Hf Hf Hf O Hf Hf O O O Hf Hf O Hf O O O Hf O Hf O O O O O O O O Hf Hf O O Hf Y O O O O Y Nb O O O O O Y O O Y Y O Y O O Nb", "tags": "0100011001001011101011011001110111101000011011110111000011000001101010102222111211211221221221212221112212222111221111111222111212112121212222111111111111111111111111", "positions_angstrom": [[2.609, 7.785, 8.106], [1.432, 6.333, 14.509], [5.663, 5.964, 8.323], [4.306, 8.141, 6.158], [8.296, 1.01, 5.994], [9.377, 8.357, 11.233], [9.772, 9.994, 14.641], [8.242, 5.737, 7.318], [5.286, 4.387, 8.257], [9.624, 4.426, 11.733], [10.488, 8.053, 6.272], [6.395, 3.799, 7.247], [9.785, 0.385, 10.61], [2.153, 3.563, 5.538], [4.993, 3.958, 9.788], [1.286, 9.797, 9.232], [3.594, 4.199, 10.65], [8.825, 5.439, 5.832], [1.286, 8.169, 8.966], [3.838, 4.085, 7.595], [4.518, 1.125, 9.937], [7.002, 7.83, 11.887], [0.274, 1.742, 5.828], [8.848, 8.668, 14.756], [3.378, 0.45, 12.349], [6.728, 1.001, 6.325], [0.624, 3.317, 6.072], [3.781, 9.719, 13.354], [7.856, 6.912, 9.546], [10.156, 4.139, 10.209], [6.477, 1.127, 7.952], [5.609, 0.278, 9.111], [3.646, 5.506, 11.547], [6.394, 9.913, 10.292], [5.781, 1.707, 12.174], [6.797, 8.0, 7.342], [0.879, 3.546, 9.243], [1.538, 8.068, 5.754], [9.853, 0.628, 8.022], [2.889, 5.972, 6.082], [6.051, 10.086, 5.901], [9.406, 9.882, 11.787], [1.042, 1.953, 9.523], [4.785, 4.361, 5.178], [0.94, 3.521, 14.891], [2.232, 4.273, 9.726], [0.54, 4.986, 14.32], [0.28, 0.546, 9.333], [9.567, 6.902, 5.534], [8.805, 3.283, 12.466], [6.532, 9.414, 11.832], [8.254, 7.202, 11.047], [9.976, 4.324, 5.502], [4.895, 9.647, 8.222], [7.15, 6.618, 8.135], [6.222, 2.207, 5.341], [10.358, 10.048, 13.062], [1.276, 7.398, 10.348], [7.487, 4.775, 5.069], [0.604, 3.731, 7.626], [3.409, 4.463, 6.061], [5.507, 8.925, 6.904], [6.265, 3.812, 5.627], [4.335, 1.537, 11.53], [2.948, 8.333, 13.273], [0.049, 7.833, 7.924], [0.681, 9.842, 15.459], [2.859, 7.511, 6.522], [8.704, 5.85, 11.838], [9.984, 9.557, 5.923], [7.875, 10.26, 12.349], [9.77, 0.587, 6.415], [8.94, 3.678, 21.917], [1.947, 8.929, 21.924], [7.191, 10.343, 22.403], [3.691, 1.283, 23.931], [0.1, 4.85, 20.297], [3.753, 0.746, 18.413], [2.003, 3.278, 19.846], [5.442, 2.43, 23.505], [8.879, 10.054, 18.344], [3.608, 1.782, 16.617], [3.696, 8.974, 23.882], [0.004, 0.948, 18.542], [9.531, 5.217, 14.93], [1.944, 6.207, 22.115], [7.193, 6.534, 23.927], [0.28, 7.533, 20.051], [7.192, 5.093, 22.401], [1.943, 3.679, 21.92], [5.777, 1.12, 14.936], [5.445, 3.676, 21.918], [3.692, 10.342, 22.406], [7.197, 4.88, 20.092], [8.942, 8.927, 21.921], [7.234, 6.202, 18.482], [0.194, 6.533, 23.929], [5.441, 0.956, 22.117], [7.193, 1.284, 23.927], [0.035, 2.37, 20.002], [0.222, 6.031, 18.679], [1.809, 7.209, 18.013], [8.941, 2.43, 23.502], [3.694, 3.725, 23.876], [7.247, 7.604, 19.999], [1.945, 7.678, 23.507], [1.943, 0.957, 22.116], [0.192, 1.285, 23.929], [3.694, 6.532, 23.927], [7.142, 2.309, 20.103], [9.027, 7.195, 18.265], [3.775, 4.817, 20.216], [0.192, 10.344, 22.405], [3.693, 5.093, 22.401], [9.022, 8.637, 19.808], [4.621, 3.978, 15.223], [5.472, 3.524, 19.703], [3.606, 6.08, 18.517], [5.289, 4.719, 17.987], [3.382, 10.127, 14.883], [5.439, 7.183, 18.39], [5.443, 7.679, 23.503], [1.943, 2.43, 23.505], [0.192, 8.975, 23.88], [5.412, 8.647, 19.822], [2.471, 9.699, 17.896], [8.744, 2.084, 18.162], [8.942, 0.954, 22.114], [1.984, 8.745, 19.669], [5.441, 8.927, 21.918], [7.22, 0.756, 18.759], [7.2, 10.058, 20.341], [5.443, 6.205, 22.112], [3.917, 2.304, 19.837], [7.19, 8.976, 23.877], [0.424, 1.727, 16.777], [7.193, 3.727, 23.879], [1.912, 4.672, 18.386], [0.19, 3.726, 23.876], [0.192, 5.094, 22.402], [8.943, 7.679, 23.506], [8.943, 6.206, 22.115], [0.283, 10.045, 20.141], [8.878, 3.485, 19.78], [2.261, 8.278, 15.692], [5.351, 9.448, 12.912], [3.437, 2.876, 11.58], [5.79, 2.063, 17.963], [7.069, 6.138, 16.396], [2.058, 6.689, 12.168], [5.294, 5.676, 15.721], [9.048, 0.948, 14.854], [7.231, 3.175, 15.544], [3.818, 6.626, 16.365], [1.932, 1.528, 18.851], [5.545, 10.054, 18.35], [9.376, 3.162, 16.167], [0.455, 4.92, 12.626], [9.148, 4.654, 18.084], [1.91, 1.411, 15.307], [7.447, 1.865, 13.488], [3.68, 10.043, 20.241], [8.028, 6.762, 14.455], [5.841, 6.374, 14.167], [3.58, 7.51, 19.965], [5.475, 2.452, 16.052]]}, "structure_after_r2SCAN": {"cell_angstrom": [10.5, 10.5, 29.0], "elements": "O O O O O O Si O Si Si Si O O O O O Si Si Si O O O O O O Si Si Si O O O Si O O O O Si O O O O Si O O O O Si Si O O Si Si O O Si O O O O O Si Si Si Si O O O Si O O O Si O O Hf O O Hf Hf Hf O O O Hf O O O O Hf O O O Hf O O Hf O O O O Hf O Hf O O Hf O O O O O O Hf Hf Hf O Hf Hf O O O Hf Hf O Hf O O O Hf O Hf O O O O O O O O Hf Hf O O Hf Y O O O O Y Nb O O O O O Y O O Y Y O Y O O Nb", "tags": "0100011001001011101011011001110111101000011011110111000011000001101010102222111211211221221221212221112212222111221111111222111212112121212222111111111111111111111111", "positions_angstrom": [[2.609, 7.785, 8.106], [1.888, 6.318, 14.326], [5.663, 5.964, 8.323], [4.306, 8.141, 6.158], [8.296, 1.01, 5.994], [9.47, 8.564, 10.759], [10.178, 9.972, 14.407], [8.242, 5.737, 7.318], [5.286, 4.387, 8.257], [9.932, 4.545, 11.651], [10.488, 8.053, 6.272], [6.395, 3.799, 7.247], [9.972, 0.642, 10.589], [2.153, 3.563, 5.538], [5.084, 3.87, 9.759], [1.309, 9.794, 9.212], [3.721, 4.209, 10.634], [8.825, 5.439, 5.832], [1.285, 8.169, 8.954], [3.838, 4.085, 7.595], [4.599, 1.022, 10.04], [7.331, 7.888, 11.881], [0.274, 1.742, 5.828], [9.23, 8.679, 14.62], [3.648, 0.647, 12.609], [6.728, 1.001, 6.325], [0.624, 3.317, 6.072], [4.134, 9.752, 13.342], [7.856, 6.822, 9.55], [10.304, 4.128, 10.13], [6.477, 1.127, 7.952], [5.665, 0.248, 9.11], [3.884, 5.563, 11.434], [6.591, 9.887, 10.179], [6.027, 1.861, 12.07], [6.797, 8.0, 7.342], [1.028, 3.55, 9.191], [1.538, 8.068, 5.754], [9.853, 0.628, 8.022], [2.889, 5.972, 6.082], [6.051, 10.086, 5.901], [9.624, 9.953, 11.583], [1.274, 1.953, 9.351], [4.785, 4.361, 5.178], [1.409, 3.499, 14.599], [2.356, 4.29, 9.723], [0.995, 4.982, 14.127], [0.394, 0.613, 9.252], [9.567, 6.902, 5.534], [9.086, 3.482, 12.461], [6.815, 9.44, 11.719], [8.491, 7.283, 10.91], [9.976, 4.324, 5.502], [4.895, 9.647, 8.222], [7.15, 6.618, 8.135], [6.222, 2.207, 5.341], [10.651, 9.871, 12.796], [1.284, 7.37, 10.318], [7.487, 4.775, 5.069], [0.604, 3.731, 7.626], [3.409, 4.463, 6.061], [5.507, 8.925, 6.904], [6.265, 3.812, 5.627], [4.538, 1.627, 11.574], [3.236, 8.447, 13.099], [0.049, 7.833, 7.924], [1.12, 9.853, 15.162], [2.859, 7.511, 6.522], [9.125, 6.038, 11.751], [9.984, 9.557, 5.923], [8.126, 10.327, 12.211], [9.77, 0.587, 6.415], [9.491, 3.549, 21.526], [2.498, 8.8, 21.533], [7.741, 10.214, 22.011], [4.241, 1.154, 23.54], [0.657, 4.704, 19.908], [4.266, 0.62, 18.087], [2.52, 3.158, 19.465], [5.993, 2.301, 23.114], [9.424, 9.935, 17.949], [4.056, 1.76, 16.353], [4.247, 8.846, 23.491], [0.542, 0.828, 18.144], [10.014, 5.216, 14.78], [2.494, 6.078, 21.723], [7.744, 6.405, 23.535], [0.814, 7.383, 19.692], [7.743, 4.964, 22.01], [2.494, 3.551, 21.528], [6.249, 1.056, 14.748], [5.996, 3.547, 21.527], [4.242, 10.213, 22.014], [7.709, 4.737, 19.703], [9.493, 8.798, 21.529], [7.842, 6.081, 18.112], [0.744, 6.405, 23.537], [5.992, 0.827, 21.725], [7.743, 1.156, 23.536], [0.552, 2.234, 19.614], [0.755, 5.897, 18.306], [2.334, 7.088, 17.651], [9.492, 2.302, 23.111], [4.244, 3.596, 23.485], [7.82, 7.479, 19.616], [2.495, 7.55, 23.115], [2.494, 0.828, 21.725], [0.742, 1.156, 23.538], [4.245, 6.403, 23.536], [7.678, 2.158, 19.738], [9.602, 7.106, 17.866], [4.323, 4.688, 19.823], [0.743, 10.215, 22.014], [4.244, 4.964, 22.009], [9.576, 8.528, 19.416], [4.996, 3.86, 14.862], [5.992, 3.379, 19.324], [4.134, 5.94, 18.126], [5.738, 4.498, 17.525], [3.898, 9.994, 14.917], [5.991, 6.968, 18.088], [5.994, 7.55, 23.111], [2.493, 2.301, 23.113], [0.742, 8.846, 23.489], [5.955, 8.484, 19.44], [2.905, 9.596, 17.575], [9.25, 1.961, 17.78], [9.493, 0.825, 21.723], [2.504, 8.604, 19.331], [5.992, 8.799, 21.526], [7.745, 0.61, 18.373], [7.76, 9.923, 19.948], [5.994, 6.076, 21.721], [4.433, 2.169, 19.507], [7.741, 8.847, 23.486], [0.956, 1.722, 16.445], [7.743, 3.598, 23.487], [2.442, 4.543, 17.996], [0.74, 3.598, 23.484], [0.743, 4.966, 22.01], [9.494, 7.55, 23.114], [9.494, 6.077, 21.723], [0.812, 9.915, 19.769], [9.392, 3.333, 19.404], [2.675, 8.229, 15.558], [5.631, 9.526, 12.764], [3.573, 2.921, 11.608], [6.263, 1.912, 17.679], [7.538, 6.075, 16.081], [2.347, 6.804, 12.047], [5.78, 5.516, 15.374], [9.489, 0.964, 14.557], [7.614, 3.211, 15.286], [4.358, 6.545, 16.015], [2.458, 1.399, 18.519], [6.065, 9.891, 17.981], [9.837, 3.068, 15.807], [0.828, 4.972, 12.444], [9.633, 4.558, 17.744], [2.417, 1.403, 14.958], [7.786, 1.927, 13.276], [4.218, 9.905, 19.865], [8.497, 6.743, 14.217], [6.364, 6.162, 13.816], [4.109, 7.379, 19.574], [5.885, 2.422, 15.81]]}, "run_times": ["melt and quench of 2 cells with the learned potential PET-MAD, 64 runs (166 atoms): 2,129 to 5,341 s each on 4 vCPUs (AMD EPYC, Intel Xeon).", "r²SCAN relaxation, 128 runs (166 atoms): 112 to 781 s each on 16 vCPUs (AMD EPYC, Intel Xeon).", "HSE06 single point, 4 runs (166 atoms): 390 to 720 s each on 16 vCPUs (AMD EPYC, Intel Xeon)."]}